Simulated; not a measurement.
{"formula": "EuAl2Se4", "space_group": "Cccm", "property": "phonon spectrum", "method": {"name": "harmonic phonons by finite displacements in r²SCAN+rVV10", "program": "The DFT code for the forces and phonopy 4.13 for the interpolation, with our own scripts for the force constants and sums", "known_error": "In our tests of r²SCAN on magnetic insulators, mostly with a U, the highest optical frequency at Γ, without any longitudinal shift, was typically 1% from the measured one and at worst 35% (17 crystals), and the entropy, which lacks the spins' part, up to 22% too low (4)."}, "notes": ["The force constants are from frozen waves at 6 distinct wavevectors, on a superlattice that is at least 12 Å across.", "The LO–TO splitting is from Born charges and ε∞ found by perturbation theory with PBEsol+U, on the crystal as relaxed in PBEsol+U, with a U of 8.8 eV on Eu, so the longitudinal modes and the highest frequency are less sure than the rest.", "The sums over the modes are given whether or not the crystal survives to each temperature, and leave out anharmonicity, thermal expansion and the spins' part.", "An instability between the calculated wavevectors could be missed, as could a weak one to a uniform strain.", "The Debye temperature is that of a Debye spectrum with the same mean frequency, and can lie far from the usual one, which rests on the sound waves.", "The dispersion's lines are in the reciprocal axes of the conventional cell, and run from Γ up to the wave that doubles the primitive cell. A point with * is interpolated, which is least sure for the lowest branches, and can make a real mode imaginary. At ζ = 0 the longitudinal modes have their shift for that direction.", "Wavevectors q are in the reciprocal axes of the conventional cell. After ≡ comes the shortest equivalent one.", "The remaining notes are on the crystal's structure and ground state.", "r²SCAN can make the volume of a compound of divalent Eu 5% too small.", "r²SCAN puts europium's filled 4f states too high, so the real gap may be much wider than r²SCAN's.", "r²SCAN+rVV10 can choose the wrong magnetic order, or give one to a crystal that really has none."], "caution": "The crystal's structure or ground state is in some doubt; see the notes after the results.", "structure": {"cell": {"a": 6.209, "b": 10.79, "c": 10.825}, "sites": [["Eu", "4a", 0, 0, 0.25], ["Al", "8l", 0.0012, 0.2595, 0], ["Se", "8k", 0.25, 0.25, 0.1692], ["Se", "8l", 0.236, 0.9187, 0]], "relaxed_in": "r²SCAN+rVV10", "starting_structure": "a calculated one from the Materials Project"}, "values": {"has_imaginary_modes": false, "highest_frequency_cm-1": 445, "optical_frequencies_at_gamma_cm-1": [43, 52, 55, 65, 66, 82, 85, 86, 90, 91, 95, 106, 111, 119, 123, 124, 125, 132, 132, 134, 136, 175, 178, 180, 188, 216, 217, 297, 297, 299, 301, 325, 325, 364, 373, 373, 395, 427, 436], "frequencies_at_zone_boundary_cm-1": {"q = (0, 0, 1/2)": [28, 28, 32, 32, 54, 54, 61, 61, 74, 74, 92, 92, 98, 98, 107, 107, 123, 123, 126, 126, 132, 132, 138, 138, 177, 177, 184, 184, 216, 216, 297, 297, 300, 300, 325, 325, 373, 373, 394, 394, 431, 431], "q = (1/2, 1/2, 0)": [42, 47, 49, 58, 74, 77, 78, 80, 81, 83, 93, 95, 96, 96, 100, 104, 114, 114, 115, 118, 123, 135, 142, 144, 145, 146, 205, 206, 209, 210, 298, 305, 305, 305, 355, 367, 378, 378, 396, 400, 411, 425], "q = (1/2, 1/2, 1/2)": [43, 51, 57, 59, 65, 66, 80, 81, 82, 85, 93, 94, 95, 96, 102, 108, 111, 115, 118, 119, 121, 135, 141, 144, 146, 146, 206, 207, 208, 208, 298, 305, 305, 305, 355, 367, 377, 378, 399, 405, 408, 419], "q = (1, 0, 0) ≡ (0, 1, 0)": [52, 55, 59, 60, 60, 67, 70, 74, 79, 81, 87, 93, 97, 100, 103, 104, 112, 115, 122, 125, 126, 127, 133, 136, 173, 174, 188, 194, 215, 216, 297, 298, 300, 302, 332, 332, 366, 394, 397, 398, 436, 445], "q = (1, 0, 1/2) ≡ (0, 1, 1/2)": [57, 57, 58, 58, 67, 67, 68, 68, 83, 83, 91, 91, 92, 92, 104, 104, 115, 115, 123, 123, 129, 129, 133, 133, 174, 174, 191, 191, 215, 215, 297, 297, 301, 301, 332, 332, 383, 383, 397, 397, 440, 440]}, "dispersion_cm-1": {"(ζ, 0, 0)": {"ζ = 0": [0, 0, 0, 43, 52, 55, 65, 71, 82, 85, 86, 90, 91, 95, 106, 111, 119, 123, 124, 125, 132, 133, 134, 136, 175, 178, 180, 187, 216, 217, 297, 297, 299, 301, 325, 349, 364, 373, 395, 407, 427, 436], "ζ = 1/2*": [46, 48, 54, 58, 60, 77, 80, 81, 86, 86, 90, 91, 95, 97, 99, 107, 111, 113, 117, 117, 129, 129, 144, 144, 145, 146, 204, 206, 208, 212, 301, 303, 305, 305, 360, 361, 377, 379, 396, 399, 414, 426], "ζ = 1": [52, 55, 59, 60, 60, 67, 70, 74, 79, 81, 87, 93, 97, 100, 103, 104, 112, 115, 122, 125, 126, 127, 133, 136, 173, 174, 188, 194, 215, 216, 297, 298, 300, 302, 332, 332, 366, 394, 397, 398, 436, 445]}, "(0, ζ, 0)": {"ζ = 0": [0, 0, 0, 43, 52, 55, 65, 66, 82, 85, 90, 91, 95, 96, 106, 111, 119, 123, 124, 125, 131, 134, 136, 139, 175, 178, 180, 188, 216, 217, 297, 297, 299, 301, 325, 331, 364, 373, 394, 395, 427, 436], "ζ = 1/2*": [29, 36, 49, 53, 58, 66, 67, 72, 78, 82, 83, 91, 94, 97, 111, 112, 113, 116, 121, 123, 131, 134, 136, 136, 174, 176, 184, 191, 216, 216, 297, 298, 300, 301, 329, 332, 365, 386, 394, 396, 432, 441], "ζ = 1": [52, 55, 59, 60, 60, 67, 70, 74, 79, 81, 87, 93, 97, 100, 103, 104, 112, 115, 122, 125, 126, 127, 133, 136, 173, 174, 188, 194, 215, 216, 297, 298, 300, 302, 332, 332, 366, 394, 397, 398, 436, 445]}, "(0, 0, ζ)": {"ζ = 0": [0, 0, 0, 43, 52, 55, 65, 66, 82, 85, 86, 90, 95, 98, 106, 111, 119, 123, 124, 125, 131, 132, 134, 147, 175, 178, 180, 187, 216, 217, 297, 297, 299, 301, 325, 325, 373, 373, 391, 395, 427, 436], "ζ = 1/4*": [14, 17, 28, 41, 41, 62, 62, 67, 75, 80, 89, 91, 98, 98, 106, 110, 122, 122, 124, 130, 131, 132, 132, 144, 176, 177, 181, 186, 216, 216, 297, 297, 300, 301, 325, 325, 373, 373, 392, 395, 428, 435], "ζ = 1/2": [28, 28, 32, 32, 54, 54, 61, 61, 74, 74, 92, 92, 98, 98, 107, 107, 123, 123, 126, 126, 132, 132, 138, 138, 177, 177, 184, 184, 216, 216, 297, 297, 300, 300, 325, 325, 373, 373, 394, 394, 431, 431]}}, "density_of_states": {"bin_width_cm-1": 25, "percent_of_modes": [0, 5, 11, 17, 14, 11, 3, 3, 7, 0, 0, 3, 6, 3, 3, 7, 3, 3]}, "mean_frequency_cm-1": 182, "mean_frequency_by_element_cm-1": {"Eu": 74, "Al": 314, "Se": 144}, "debye_temperature_of_the_mean_frequency_K": 350, "widest_gap_cm-1": 80, "branch_groups": [{"branches": 30, "range_cm-1": [0, 217], "kinetic_energy_percent": {"Se": 73, "Eu": 20}}, {"branches": 4, "range_cm-1": [297, 305], "kinetic_energy_percent": {"Al": 80, "Se": 19}}, {"branches": 8, "range_cm-1": [325, 445], "kinetic_energy_percent": {"Al": 83, "Se": 16}}], "zero_point_energy_meV_per_atom": 33.9, "vibrational_free_energy_meV_per_atom": {"50 K": 33, "100 K": 28, "200 K": 7, "298 K": -24, "600 K": -162, "1000 K": -404}, "vibrational_entropy_J_per_K_mol_atoms": {"50 K": 5.0, "100 K": 13.4, "200 K": 26.1, "298 K": 34.9, "600 K": 51.5, "1000 K": 64.1}, "isochoric_heat_capacity_J_per_K_mol_atoms": {"50 K": 8.7, "100 K": 15.4, "200 K": 21.0, "298 K": 22.9, "600 K": 24.4, "1000 K": 24.7}, "isochoric_specific_heat_at_298_K_J_per_g_K": 0.307, "mean_on_site_force_constant_N_per_m": {"Eu": 57, "Al": 176, "Se": 126}, "rms_displacement_along_one_axis_at_298_K_Å": {"Eu": 0.115, "Al": 0.101, "Se": 0.102}, "rms_displacement_along_one_axis_at_0_K_Å": {"Eu": 0.041, "Al": 0.052, "Se": 0.044}, "rms_displacement_by_axis_at_298_K_Å": {"Eu": {"a": 0.131, "b": 0.107, "c": 0.105}, "Al": {"a": 0.083, "b": 0.108, "c": 0.109}, "Se": {"a": 0.095, "b": 0.107, "c": 0.105}}}, "ground_state": {"method": "r²SCAN+rVV10", "program": "dft", "energy_above_hull_meV_per_atom": 0, "magnetic_order": "ferromagnetic", "kind_of_order_is_decided_in_this_method": false}, "notes_on_the_results": {"notes": ["The optical frequencies at Γ are without the shift of the longitudinal modes, which takes none above the highest.", "The zone's boundary is listed only where a wave doubles the cell. The softest mode there has 62% of its kinetic energy on Se and 29% on Eu, and moves the atoms mostly along b.", "The forces are those of its calculated ferromagnetic order at 0 K.", "The remaining notes are on the crystal's structure and ground state.", "The magnetic order is undecided, since the lowest states are too close to rank with confidence.", "The gap depends on the order: in r²SCAN+rVV10 and on the same k-points, another state, with opposed spins and no net moment, has a gap that is 0.14 eV wider."]}, "run_times": {"this_property": ["r²SCAN+rVV10 single point, 58 runs (spin-polarised): from 22 s (14 atoms, 64 k-points) to 98 s (28 atoms, 32 k-points) on 16 vCPUs (AMD EPYC), summing to 56 min.", "PBEsol+U single point, 2 runs (14 atoms, spin-polarised): 16 s (32 k-points) and 34 s (108 k-points) on 4 vCPUs (AMD EPYC).", "PBEsol+U relaxation (14 atoms, 32 k-points, spin-polarised, 5 steps): 31 s on 4 vCPUs (AMD EPYC).", "PBEsol+U single point with band energies, 3 runs (14 atoms, 108 k-points, spin-polarised): from 14 s (bands at 14 k-points) to 25 s (bands at 57 k-points) on 16 vCPUs (AMD EPYC), summing to 55 s.", "PBEsol+U DFPT permittivity and Born charges with their ground state (14 atoms, 48 k-points, further k-points of its own for the field's response, spin-polarised): 52 s on 16 vCPUs (AMD EPYC).", "phonopy, phonon spectrum and thermal properties from given force constants (14 atoms): 4 s on 4 vCPUs (AMD EPYC).", "phonopy, phonon density of states from given force constants (14 atoms): 3 s on 4 vCPUs (AMD EPYC).", "phonopy, phonon dispersion from given force constants (14 atoms): 2 s on 4 vCPUs (AMD EPYC).", "Together these used 15 vCPU-hours."]}}